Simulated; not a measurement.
{"material": "amorphous La₆₁Si₃₀Hf₉ oxynitride with 38% N", "family": "amorphous high-κ oxides", "design": {"base": "La", "second": "Hf", "second_percent": 9, "third": "Si", "third_percent": 30, "fourth": null, "fourth_percent": 0, "nitrogen": 38}, "nominal_atomic_percent": {"Hf": 3.71, "La": 25.16, "N": 22.33, "O": 36.43, "Si": 12.37}, "method": "One cell of this glass, which learned potentials quenched from the melt and DFT then relaxed. One cell's values scatter about the glass's. Springs kept the hot anions from pairing. So fast a quench leaves more disorder than a real glass has, and the composition may really crystallise or unmix. VASP then calculated the cells in r²SCAN+rVV10 at one k-point, without spin. A cell counts as relaxed if no force is over 0.15 eV/Å. A learned potential proposes how the ions follow a strain or a field, and directions in which it slides are pinned. That can leave one cell's modulus a fifth too high. The moduli are Voigt's averages, an upper bound. Neighbours are counted within 1.32 times the cation's usual distance to its three nearest anions, and their means are over the cations. The mean bond length averages each kind of bond's median. The formation energy is from the elements' crystals and molecules, whose runs had their own cutoff and k-meshes, with no correction. The electrons' responses are plain r²SCAN's. The spectrum is of independent electrons on a finer mesh, with the empty bands raised by HSE06's shift. Tauc's line is fitted where α is 30,000 to 200,000 per cm, and no gap is given where it ends well below the cells' lowest transitions. The index is at 633 nm, from ε∞ in a finite field, with that spectrum's dispersion.", "check_against_measurements": {"summary": "Against measurements on dense films and bulk glasses of oxides and oxynitrides, this method's mean error, and its root-mean-square error in a change, were: density 1% low and 5% (45 cases); Young's modulus 18% low and 21% (29 cases); index 1% high and 3% (34 cases); dielectric constant κ 3% low and 37% (76 cases); Tauc gap 13% low and 23% (31 cases, and 1 with no value). Over amorphous materials of all sorts, they were 1% high and 2% for 50 bond lengths, and 1% high and 13% for 53 coordination numbers. No formation energy or thermal conductivity was compared.", "properties": {"density": {"bar": "met", "least_change_taken_as_resolved": "12%"}, "Young's modulus": {"bar": "missed, with an error in a change of 21% (23% among films), against a bar of 11% and 64% for predicting no change", "least_change_taken_as_resolved": "26%"}, "refractive index": {"bar": "missed, with an error in a change of 4.1% among films, against a bar of 3.5% and 19% for predicting no change", "least_change_taken_as_resolved": "7%"}, "dielectric constant κ": {"bar": "missed, with an error in a change of 37% (45% among films), against a bar of 15% and 90% for predicting no change", "least_change_taken_as_resolved": "57%"}, "Tauc gap": {"bar": "missed, with an error in a change of 23%, against a bar of 9% and 39% for predicting no change", "least_change_taken_as_resolved": "26%"}, "mean bond length": {"bar": "missed, with an error in a change of 2.7% among films, against a bar of 2% and 22% for predicting no change", "least_change_taken_as_resolved": "4%"}, "mean coordination number": {"bar": "missed, with an error in a change of 13% (15% among films), against a bar of 10% and 69% for predicting no change", "least_change_taken_as_resolved": "17%"}}}, "known_limit": "In the comparison with measurements, five of nine films with much La or Zr had a calculated κ of 1.6 to 1.8 times the measured one, though two of LaLuO₃ had a third too little. So a rise in κ that comes from adding either may not be real.", "atoms_in_the_cell": {"Hf": 4, "La": 24, "N": 22, "O": 35, "Si": 12}, "density_g_per_cm3": 5.919, "youngs_modulus_gpa": 78.905, "mean_coordination": 5.675, "mean_bond_length_angstrom": 2.321, "formation_energy_ev_per_atom": -2.739, "static_dielectric_constant": 20.66, "refractive_index": 2.174, "tauc_gap_ev": 3.734, "bulk_modulus_gpa": 86.838, "shear_modulus_gpa": 29.255, "electronic_dielectric_constant": 4.517, "hse06_gap_between_levels_at_gamma_ev": 3.463, "failures": [], "structure_from_the_learned_potential": {"cubic_cell_side_angstrom": 11.388, "positions_angstrom": {"Hf": [[2.972, 7.748, 4.719], [10.899, 10.898, 4.965], [0.045, 1.621, 2.348], [2.02, 2.42, 4.561]], "La": [[3.472, 11.152, 3.258], [6.548, 4.788, 5.039], [10.017, 7.116, 4.765], [6.364, 8.404, 3.268], [0.593, 1.225, 7.833], [4.069, 1.817, 7.28], [10.308, 2.558, 10.347], [6.975, 0.026, 5.654], [9.409, 2.704, 5.23], [6.608, 8.0, 10.822], [9.087, 5.422, 8.189], [3.104, 2.151, 0.301], [0.876, 4.831, 6.931], [3.175, 8.12, 1.14], [8.12, 5.61, 1.897], [0.932, 10.67, 10.849], [4.044, 9.794, 8.201], [9.835, 9.477, 8.535], [4.713, 6.127, 7.791], [1.007, 4.919, 2.036], [9.002, 10.275, 1.184], [7.167, 0.4, 9.404], [10.391, 7.213, 0.186], [6.648, 4.145, 10.542]], "N": [[2.304, 5.912, 8.796], [10.295, 9.369, 3.62], [7.122, 3.285, 2.989], [2.069, 1.974, 2.506], [10.891, 3.46, 8.248], [5.116, 1.324, 2.346], [5.725, 10.194, 1.177], [1.527, 6.899, 11.039], [6.848, 5.059, 7.407], [0.15, 1.569, 4.62], [6.888, 2.507, 6.252], [4.253, 6.004, 10.949], [1.935, 4.506, 4.279], [0.157, 10.077, 6.701], [5.979, 8.01, 8.219], [4.194, 6.047, 5.128], [3.97, 8.743, 3.35], [7.608, 0.999, 1.071], [7.884, 2.877, 9.031], [2.808, 8.808, 6.405], [5.042, 3.801, 1.105], [5.906, 6.605, 1.594]], "O": [[0.841, 8.962, 1.459], [9.433, 2.073, 2.888], [6.624, 8.903, 5.626], [0.507, 7.329, 6.473], [3.504, 1.15, 5.086], [8.5, 3.483, 0.678], [8.188, 6.03, 10.525], [8.35, 8.047, 1.252], [7.039, 10.858, 3.292], [10.41, 6.096, 2.386], [2.04, 2.834, 6.668], [4.585, 3.707, 3.799], [1.228, 10.444, 3.671], [10.47, 9.261, 10.79], [7.792, 10.083, 7.586], [7.869, 9.891, 10.383], [3.088, 10.887, 0.728], [11.224, 3.197, 1.193], [9.241, 0.401, 5.652], [2.641, 0.248, 8.248], [5.281, 3.385, 8.584], [5.526, 0.045, 7.583], [4.271, 9.207, 10.587], [2.176, 4.27, 11.257], [9.956, 4.966, 5.819], [7.833, 6.47, 4.043], [3.453, 5.666, 2.36], [1.343, 8.623, 8.692], [10.958, 0.212, 1.073], [10.236, 0.31, 9.248], [10.936, 6.802, 9.159], [8.599, 7.683, 7.099], [4.907, 0.47, 10.43], [1.184, 1.499, 10.356], [1.178, 7.71, 3.686]], "Si": [[8.159, 2.402, 1.886], [0.499, 9.105, 3.039], [6.358, 0.216, 1.959], [7.178, 8.563, 7.136], [5.482, 2.961, 2.537], [1.197, 8.747, 6.94], [2.646, 5.622, 10.497], [4.732, 5.485, 1.156], [6.813, 3.344, 7.739], [3.521, 4.986, 3.972], [1.151, 7.087, 9.346], [4.573, 10.615, 0.022]]}}, "structure_relaxed_by_dft": {"cubic_cell_side_angstrom": 11.38, "positions_angstrom": {"Hf": [[2.938, 7.686, 4.706], [10.887, 10.908, 4.948], [0.05, 1.62, 2.381], [2.083, 2.458, 4.572]], "La": [[3.483, 11.14, 3.269], [6.553, 4.749, 5.031], [10.018, 7.103, 4.726], [6.34, 8.38, 3.289], [0.621, 1.222, 7.755], [4.111, 1.796, 7.308], [10.308, 2.513, 10.321], [6.961, 0.028, 5.654], [9.452, 2.715, 5.364], [6.591, 7.993, 10.84], [9.083, 5.456, 8.168], [3.117, 2.144, 0.295], [0.905, 4.829, 6.915], [3.136, 8.134, 1.148], [8.113, 5.595, 1.895], [0.931, 10.692, 10.789], [4.014, 9.745, 8.184], [9.836, 9.463, 8.51], [4.744, 6.105, 7.81], [1.027, 4.888, 2.015], [9.015, 10.269, 1.185], [7.154, 0.381, 9.363], [10.392, 7.226, 0.193], [6.677, 4.126, 10.567]], "N": [[2.301, 5.92, 8.774], [10.263, 9.4, 3.582], [7.101, 3.263, 2.998], [2.071, 2.027, 2.517], [10.878, 3.405, 8.116], [5.079, 1.328, 2.29], [5.7, 10.175, 1.156], [1.518, 6.888, 11.034], [6.864, 5.029, 7.395], [0.198, 1.593, 4.69], [6.834, 2.442, 6.316], [4.255, 6.028, 10.931], [1.945, 4.567, 4.293], [0.151, 10.068, 6.673], [5.976, 8.003, 8.249], [4.266, 6.036, 5.119], [3.94, 8.72, 3.357], [7.629, 0.967, 1.133], [7.899, 2.878, 9.053], [2.791, 8.757, 6.379], [5.038, 3.813, 1.099], [5.918, 6.601, 1.585]], "O": [[0.82, 8.987, 1.424], [9.444, 2.068, 2.951], [6.595, 8.884, 5.642], [0.462, 7.315, 6.472], [3.555, 1.161, 5.08], [8.509, 3.448, 0.71], [8.21, 6.022, 10.527], [8.343, 8.04, 1.268], [6.897, 10.835, 3.335], [10.406, 6.079, 2.383], [2.112, 2.858, 6.678], [4.563, 3.687, 3.786], [1.199, 10.508, 3.604], [10.459, 9.268, 10.77], [7.794, 10.074, 7.579], [7.857, 9.887, 10.362], [3.063, 10.893, 0.727], [11.205, 3.186, 1.203], [9.245, 0.395, 5.681], [2.647, 0.226, 8.258], [5.293, 3.377, 8.623], [5.499, 11.355, 7.562], [4.217, 9.21, 10.561], [2.191, 4.268, 11.225], [9.92, 4.993, 5.8], [7.811, 6.46, 4.038], [3.465, 5.683, 2.353], [1.327, 8.625, 8.671], [10.95, 0.257, 1.05], [10.251, 0.317, 9.228], [10.916, 6.801, 9.16], [8.593, 7.684, 7.102], [4.899, 0.488, 10.42], [1.191, 1.528, 10.335], [1.153, 7.752, 3.662]], "Si": [[8.168, 2.38, 1.937], [0.474, 9.139, 3.004], [6.322, 0.206, 1.948], [7.162, 8.556, 7.151], [5.468, 2.954, 2.519], [1.181, 8.73, 6.913], [2.651, 5.635, 10.476], [4.732, 5.495, 1.141], [6.818, 3.33, 7.767], [3.544, 5.002, 3.967], [1.146, 7.086, 9.339], [4.547, 10.612, 0.009]]}}, "run_times": ["melt and quench on the learned potential PET-MAD-S 1.6 (with VASP's single points, to correct its pressure), 6 runs (97 atoms): 5,266 to 13,227 s each on 4 vCPUs (AMD EPYC).", "r²SCAN+rVV10 relaxation in VASP, 6 runs (97 atoms): 491 to 2,098 s each on 16 vCPUs (AMD EPYC, Intel Xeon).", "r²SCAN response to a field in VASP, 4 runs (97 atoms): 1,805 to 3,263 s each on 16 vCPUs (AMD EPYC, Intel Xeon).", "r²SCAN+rVV10 force constants in VASP, 4 runs (97 atoms): 1,004 to 1,529 s each on 16 vCPUs (AMD EPYC, Intel Xeon).", "r²SCAN+rVV10 elastic constants in VASP, 6 runs (97 atoms): 1,592 to 3,201 s each on 16 vCPUs (AMD EPYC, Intel Xeon).", "HSE06 levels in VASP, 4 runs (97 atoms): 338 to 536 s each on 16 vCPUs (AMD EPYC, Intel Xeon).", "r²SCAN optical spectrum in VASP, 4 runs (97 atoms): 888 to 1,600 s each on 16 vCPUs (AMD EPYC, Intel Xeon)."]}